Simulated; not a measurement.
{"material": "Hg₀.₃₇₅Cd₀.₆₂₅S₀.₃₁₂₅Se₀.₆₈₇₅/In₀.₀₆₂₅Al₀.₉₃₇₅P₀.₁₂₅Sb₀.₈₇₅ on AlAs₀.₀₆₂₅Sb₀.₉₃₇₅(110)", "family": "junctions between semiconductors of different families", "design": {"substrate": "AlAs0.0625Sb0.9375", "face": "110", "first": "Hg0.375Cd0.625S0.3125Se0.6875", "second": "In0.0625Al0.9375P0.125Sb0.875"}, "junction": "Hg₀.₃₇₅Cd₀.₆₂₅S₀.₃₁₂₅Se₀.₆₈₇₅/In₀.₀₆₂₅Al₀.₉₃₇₅P₀.₁₂₅Sb₀.₈₇₅ on AlAs₀.₀₆₂₅Sb₀.₉₃₇₅(110)", "substrate": "AlAs0.0625Sb0.9375", "face": "110", "method": "VASP. Each layer is strained to the substrate's lattice and relaxed in r²SCAN+rVV10. Its band edges are HSE06's, plus the shift that spin–orbit coupling gives the valence edge in r²SCAN. A superlattice of the two, relaxed in r²SCAN, lines them up. An alloy's conduction edge is the centre of its lowest unfolded valley. Its valence edge comes from the centre of its cell's three top levels, split again by the standard three-band formula, with its parents' calculated splitting under this strain and the cell's own strength of spin–orbit coupling.", "check_against_measurements": {"summary": "Against 14 measured junctions between families, the barrier for holes missed by 0.38 eV on average and by up to 0.75. Ten have germanium or its tin alloy as one side, six of them from one laboratory, and all ten steps came out too large in size. Only two join a III–V to a II–VI, and both came out about 0.2 eV too small. The other two, with silicon and copper chloride, came out 0.6 eV too small, and silicon-rich layers were left out of these rules after that was seen. Ten were measured on (001), where the offset depends on the interface's make-up, and all were calculated on (110). Barriers for electrons missed by 0.34 on average, their changes were no better than predicting none, and the gaps weren't scored.", "properties": {"barrier for holes": {"bar": "missed, with values 0.38 eV off on average against a bar of 0.34, though its error in a change is 0.17 where predicting no change has 0.49", "least_change_taken_as_resolved": "0.65 eV"}}, "failed": {"barrier for electrons": "an error in a change of 0.34 eV, against a bar of 0.17 and 0.33 for predicting no change"}}, "limits": "The atoms are at rest and the interfaces abrupt. Each layer is taken as coherent and uniform, whether or not it could be grown so. This method's gaps are mostly too small, by up to about 0.3 eV in cubic III–V compounds, 0.5 in cubic II–VI ones and 0.9 in ZnO, so it can close a narrow gap that is really open. Real interfaces between families mix and dope each other, which is left out. Against the centre of the top levels in cells of 256 atoms, in r²SCAN without spin–orbit coupling, an alloy's valence edge was mostly within 0.04 eV, but up to 0.12 too low in alloys of very unlike anions, whose highest, partly localised level lay up to 0.18 above it. The small cell also mixes the valleys, so the conduction edge can lie 0.3 eV above the cell's lowest level, and is then uncertain by about 0.1.", "definition": "A barrier is the step in energy that a carrier meets in passing from the first layer into the second, as the mean of the superlattice's two interfaces. For electrons it is the second layer's conduction edge less the first's, and for holes the first layer's valence edge less the second's.", "barriers_eV": {"HSE06": {"electrons": 1.478, "holes": -0.758}, "HSE06 with spin–orbit coupling": {"electrons": 1.478, "holes": -0.881}}, "alignment_as_calculated": "of type III (a broken gap), with electrons in the first layer and holes in the second, whose edges overlap by 0.07 eV (within the method's error of touching)", "first_layer": {"material": "Hg0.375Cd0.625S0.3125Se0.6875", "cell": "one special quasirandom structure of 32 atoms", "unstrained_a_by_Vegards_law_A": 6.054, "mean_strain_in_plane_percent": 1.3, "strain_along_growth_axis_percent": -1.4, "mean_tensile_stress_in_plane_GPa": 1.1, "mean_bond_lengths_A": {"Cd–S": 2.564, "Cd–Se": 2.654, "Hg–S": 2.585, "Hg–Se": 2.674}, "band_gap_eV": {"HSE06": 0.859, "HSE06 with spin–orbit coupling": 0.808}, "HSE06_valleys_above_conduction_edge_eV": {"Γ": [0.0], "L": [1.83, 1.84, 2.0, 2.01], "X": [2.99, 2.99, 2.97], "Δ": [3.07, 3.07, 3.03]}, "splitting_of_top_two_valence_bands_from_its_parents_under_this_strain_eV": 0.076, "small_cells_own_highest_level_above_the_valence_edge_eV": 0.006, "structure_before_relaxing": {"cell_A": [[8.673, 0.0, 0.0], [0.0, 12.266, 0.0], [0.0, 0.0, 8.495]], "symbols": ["Hg", "Se", "Hg", "S", "Cd", "Se", "Hg", "Se", "Hg", "S", "Cd", "Se", "Hg", "Se", "Cd", "S", "Cd", "Se", "Cd", "Se", "Cd", "Se", "Cd", "Se", "Hg", "S", "Cd", "Se", "Cd", "S", "Cd", "Se"], "positions_A": [[0.0, 0.0, 1.062], [0.0, 1.533, 3.186], [2.168, 3.066, 3.186], [2.168, 4.6, 1.062], [0.0, 0.0, 5.31], [0.0, 1.533, 7.433], [2.168, 3.066, 7.433], [2.168, 4.6, 5.31], [0.0, 6.133, 1.062], [0.0, 7.666, 3.186], [2.168, 9.2, 3.186], [2.168, 10.733, 1.062], [0.0, 6.133, 5.31], [0.0, 7.666, 7.433], [2.168, 9.2, 7.433], [2.168, 10.733, 5.31], [4.337, 0.0, 1.062], [4.337, 1.533, 3.186], [6.505, 3.066, 3.186], [6.505, 4.6, 1.062], [4.337, 0.0, 5.31], [4.337, 1.533, 7.433], [6.505, 3.066, 7.433], [6.505, 4.6, 5.31], [4.337, 6.133, 1.062], [4.337, 7.666, 3.186], [6.505, 9.2, 3.186], [6.505, 10.733, 1.062], [4.337, 6.133, 5.31], [4.337, 7.666, 7.433], [6.505, 9.2, 7.433], [6.505, 10.733, 5.31]]}, "structure_after_relaxing": {"cell_A": [[8.673, 0.0, 0.0], [0.0, 12.266, 0.0], [0.0, 0.0, 8.442]], "symbols": ["Hg", "Se", "Hg", "S", "Cd", "Se", "Hg", "Se", "Hg", "S", "Cd", "Se", "Hg", "Se", "Cd", "S", "Cd", "Se", "Cd", "Se", "Cd", "Se", "Cd", "Se", "Hg", "S", "Cd", "Se", "Cd", "S", "Cd", "Se"], "positions_A": [[-0.006, -0.059, 1.051], [0.013, 1.541, 3.19], [2.178, 3.111, 3.108], [2.184, 4.677, 1.064], [0.074, -0.113, 5.277], [0.012, 1.545, 7.361], [2.172, 3.127, 7.446], [2.19, 4.681, 5.27], [0.063, 6.141, 1.11], [0.018, 7.72, 3.159], [2.171, 9.124, 3.223], [2.189, 10.68, 1.07], [-0.012, 6.177, 5.223], [0.016, 7.722, 7.395], [2.236, 9.186, 7.327], [2.182, 10.69, 5.259], [4.33, -0.032, 1.06], [4.333, 1.536, 3.177], [6.504, 3.053, 3.171], [6.497, 4.66, 1.062], [4.27, -0.089, 5.27], [4.331, 1.536, 7.374], [6.506, 3.065, 7.382], [6.471, 4.663, 5.27], [4.282, 6.191, 1.063], [4.318, 7.702, 3.176], [6.501, 9.06, 3.169], [6.475, 10.68, 1.072], [4.337, 6.238, 5.271], [4.314, 7.689, 7.379], [6.432, 9.12, 7.383], [6.5, 10.705, 5.26]]}}, "second_layer": {"material": "In0.0625Al0.9375P0.125Sb0.875", "cell": "one special quasirandom structure of 32 atoms", "unstrained_a_by_Vegards_law_A": 6.1, "mean_strain_in_plane_percent": 0.54, "strain_along_growth_axis_percent": -0.42, "mean_tensile_stress_in_plane_GPa": 0.8, "mean_bond_lengths_A": {"Al–P": 2.455, "Al–Sb": 2.67, "In–Sb": 2.784}, "band_gap_eV": {"HSE06": 1.58, "HSE06 with spin–orbit coupling": 1.406}, "HSE06_valleys_above_conduction_edge_eV": {"X": [0.05, 0.04, 0.0], "Δ": [0.06, 0.05, 0.02], "L": [0.16, 0.17, 0.26, 0.26], "Γ": [0.4]}, "splitting_of_top_two_valence_bands_from_its_parents_under_this_strain_eV": 0.044, "small_cells_own_highest_level_above_the_valence_edge_eV": 0.032, "structure_before_relaxing": {"cell_A": [[8.673, 0.0, 0.0], [0.0, 12.266, 0.0], [0.0, 0.0, 8.599]], "symbols": ["In", "Sb", "Al", "Sb", "Al", "Sb", "Al", "P", "Al", "Sb", "Al", "Sb", "Al", "Sb", "Al", "Sb", "Al", "P", "Al", "Sb", "Al", "Sb", "Al", "Sb", "Al", "Sb", "Al", "Sb", "Al", "Sb", "Al", "Sb"], "positions_A": [[0.0, 0.0, 1.075], [0.0, 1.533, 3.225], [2.168, 3.066, 3.225], [2.168, 4.6, 1.075], [0.0, 0.0, 5.374], [0.0, 1.533, 7.524], [2.168, 3.066, 7.524], [2.168, 4.6, 5.374], [0.0, 6.133, 1.075], [0.0, 7.666, 3.225], [2.168, 9.2, 3.225], [2.168, 10.733, 1.075], [0.0, 6.133, 5.374], [0.0, 7.666, 7.524], [2.168, 9.2, 7.524], [2.168, 10.733, 5.374], [4.337, 0.0, 1.075], [4.337, 1.533, 3.225], [6.505, 3.066, 3.225], [6.505, 4.6, 1.075], [4.337, 0.0, 5.374], [4.337, 1.533, 7.524], [6.505, 3.066, 7.524], [6.505, 4.6, 5.374], [4.337, 6.133, 1.075], [4.337, 7.666, 3.225], [6.505, 9.2, 3.225], [6.505, 10.733, 1.075], [4.337, 6.133, 5.374], [4.337, 7.666, 7.524], [6.505, 9.2, 7.524], [6.505, 10.733, 5.374]]}, "structure_after_relaxing": {"cell_A": [[8.673, 0.0, 0.0], [0.0, 12.266, 0.0], [0.0, 0.0, 8.591]], "symbols": ["In", "Sb", "Al", "Sb", "Al", "Sb", "Al", "P", "Al", "Sb", "Al", "Sb", "Al", "Sb", "Al", "Sb", "Al", "P", "Al", "Sb", "Al", "Sb", "Al", "Sb", "Al", "Sb", "Al", "Sb", "Al", "Sb", "Al", "Sb"], "positions_A": [[0.017, 0.032, 1.078], [0.016, 1.666, 3.325], [2.319, 3.08, 3.369], [2.194, 4.549, 1.092], [-0.001, -0.001, 5.357], [0.034, 1.656, 7.406], [2.2, 3.207, 7.346], [2.211, 4.566, 5.331], [0.01, 6.087, 1.094], [0.027, 7.623, 3.253], [2.181, 9.177, 3.239], [2.288, 10.713, 1.1], [0.166, 5.962, 5.343], [0.027, 7.625, 7.485], [2.204, 9.212, 7.502], [2.201, 10.785, 5.346], [4.312, 0.168, 1.242], [4.302, 1.59, 3.259], [6.332, 2.958, 3.251], [6.481, 4.559, 1.11], [4.334, 0.137, 5.221], [4.308, 1.568, 7.503], [6.484, 3.083, 7.5], [6.476, 4.597, 5.34], [4.329, 6.122, 1.074], [4.312, 7.606, 3.265], [6.494, 9.14, 3.262], [6.385, 10.707, 1.1], [4.182, 5.988, 5.365], [4.312, 7.606, 7.471], [6.47, 9.175, 7.478], [6.471, 10.783, 5.345]]}}, "superlattice_before_relaxing": {"cell_A": [[8.673, 0.0, 0.0], [0.0, 12.266, 0.0], [0.0, 0.0, 34.066]], "symbols": ["Hg", "Se", "Hg", "S", "Cd", "Se", "Hg", "Se", "Hg", "S", "Cd", "Se", "Hg", "Se", "Cd", "S", "Cd", "Se", "Cd", "Se", "Cd", "Se", "Cd", "Se", "Hg", "S", "Cd", "Se", "Cd", "S", "Cd", "Se", "Hg", "Se", "Hg", "S", "Cd", "Se", "Hg", "Se", "Hg", "S", "Cd", "Se", "Hg", "Se", "Cd", "S", "Cd", "Se", "Cd", "Se", "Cd", "Se", "Cd", "Se", "Hg", "S", "Cd", "Se", "Cd", "S", "Cd", "Se", "In", "Sb", "Al", "Sb", "Al", "Sb", "Al", "P", "Al", "Sb", "Al", "Sb", "Al", "Sb", "Al", "Sb", "Al", "P", "Al", "Sb", "Al", "Sb", "Al", "Sb", "Al", "Sb", "Al", "Sb", "Al", "Sb", "Al", "Sb", "In", "Sb", "Al", "Sb", "Al", "Sb", "Al", "P", "Al", "Sb", "Al", "Sb", "Al", "Sb", "Al", "Sb", "Al", "P", "Al", "Sb", "Al", "Sb", "Al", "Sb", "Al", "Sb", "Al", "Sb", "Al", "Sb", "Al", "Sb"], "positions_A": [[8.668, 12.207, 1.051], [0.013, 1.541, 3.19], [2.178, 3.111, 3.108], [2.184, 4.677, 1.064], [0.074, 12.153, 5.277], [0.012, 1.545, 7.361], [2.172, 3.127, 7.446], [2.19, 4.681, 5.27], [0.063, 6.141, 1.11], [0.018, 7.72, 3.159], [2.171, 9.124, 3.223], [2.189, 10.68, 1.07], [8.661, 6.177, 5.223], [0.016, 7.722, 7.395], [2.236, 9.186, 7.327], [2.182, 10.69, 5.259], [4.33, 12.234, 1.06], [4.333, 1.536, 3.177], [6.504, 3.053, 3.171], [6.497, 4.66, 1.062], [4.27, 12.177, 5.27], [4.331, 1.536, 7.374], [6.506, 3.065, 7.382], [6.471, 4.663, 5.27], [4.282, 6.191, 1.063], [4.318, 7.702, 3.176], [6.501, 9.06, 3.169], [6.475, 10.68, 1.072], [4.337, 6.238, 5.271], [4.314, 7.689, 7.379], [6.432, 9.12, 7.383], [6.5, 10.705, 5.26], [8.668, 12.207, 9.494], [0.013, 1.541, 11.633], [2.178, 3.111, 11.551], [2.184, 4.677, 9.506], [0.074, 12.153, 13.72], [0.012, 1.545, 15.803], [2.172, 3.127, 15.888], [2.19, 4.681, 13.712], [0.063, 6.141, 9.552], [0.018, 7.72, 11.601], [2.171, 9.124, 11.665], [2.189, 10.68, 9.512], [8.661, 6.177, 13.665], [0.016, 7.722, 15.837], [2.236, 9.186, 15.769], [2.182, 10.69, 13.701], [4.33, 12.234, 9.502], [4.333, 1.536, 11.62], [6.504, 3.053, 11.613], [6.497, 4.66, 9.505], [4.27, 12.177, 13.712], [4.331, 1.536, 15.817], [6.506, 3.065, 15.824], [6.471, 4.663, 13.712], [4.282, 6.191, 9.506], [4.318, 7.702, 11.618], [6.501, 9.06, 11.612], [6.475, 10.68, 9.514], [4.337, 6.238, 13.714], [4.314, 7.689, 15.821], [6.432, 9.12, 15.826], [6.5, 10.705, 13.702], [0.017, 0.032, 17.962], [0.016, 1.666, 20.209], [2.319, 3.08, 20.254], [2.194, 4.549, 17.976], [8.672, 12.265, 22.242], [0.034, 1.656, 24.291], [2.2, 3.207, 24.231], [2.211, 4.566, 22.215], [0.01, 6.087, 17.978], [0.027, 7.623, 20.137], [2.181, 9.177, 20.124], [2.288, 10.713, 17.985], [0.166, 5.962, 22.228], [0.027, 7.625, 24.369], [2.204, 9.212, 24.386], [2.201, 10.785, 22.23], [4.312, 0.168, 18.126], [4.302, 1.59, 20.143], [6.332, 2.958, 20.135], [6.481, 4.559, 17.995], [4.334, 0.137, 22.106], [4.308, 1.568, 24.387], [6.484, 3.083, 24.385], [6.476, 4.597, 22.225], [4.329, 6.122, 17.958], [4.312, 7.606, 20.149], [6.494, 9.14, 20.146], [6.385, 10.707, 17.985], [4.182, 5.988, 22.25], [4.312, 7.606, 24.355], [6.47, 9.175, 24.363], [6.471, 10.783, 22.229], [0.017, 0.032, 26.553], [0.016, 1.666, 28.8], [2.319, 3.08, 28.844], [2.194, 4.549, 26.567], [8.672, 12.265, 30.833], [0.034, 1.656, 32.882], [2.2, 3.207, 32.821], [2.211, 4.566, 30.806], [0.01, 6.087, 26.569], [0.027, 7.623, 28.728], [2.181, 9.177, 28.714], [2.288, 10.713, 26.575], [0.166, 5.962, 30.818], [0.027, 7.625, 32.96], [2.204, 9.212, 32.977], [2.201, 10.785, 30.821], [4.312, 0.168, 26.717], [4.302, 1.59, 28.734], [6.332, 2.958, 28.726], [6.481, 4.559, 26.586], [4.334, 0.137, 30.696], [4.308, 1.568, 32.978], [6.484, 3.083, 32.975], [6.476, 4.597, 30.816], [4.329, 6.122, 26.549], [4.312, 7.606, 28.74], [6.494, 9.14, 28.737], [6.385, 10.707, 26.575], [4.182, 5.988, 30.841], [4.312, 7.606, 32.946], [6.47, 9.175, 32.954], [6.471, 10.783, 30.82]]}, "superlattice_after_relaxing": {"cell_A": [[8.673, 0.0, 0.0], [0.0, 12.266, 0.0], [0.0, 0.0, 34.066]], "symbols": ["Hg", "Se", "Hg", "S", "Cd", "Se", "Hg", "Se", "Hg", "S", "Cd", "Se", "Hg", "Se", "Cd", "S", "Cd", "Se", "Cd", "Se", "Cd", "Se", "Cd", "Se", "Hg", "S", "Cd", "Se", "Cd", "S", "Cd", "Se", "Hg", "Se", "Hg", "S", "Cd", "Se", "Hg", "Se", "Hg", "S", "Cd", "Se", "Hg", "Se", "Cd", "S", "Cd", "Se", "Cd", "Se", "Cd", "Se", "Cd", "Se", "Hg", "S", "Cd", "Se", "Cd", "S", "Cd", "Se", "In", "Sb", "Al", "Sb", "Al", "Sb", "Al", "P", "Al", "Sb", "Al", "Sb", "Al", "Sb", "Al", "Sb", "Al", "P", "Al", "Sb", "Al", "Sb", "Al", "Sb", "Al", "Sb", "Al", "Sb", "Al", "Sb", "Al", "Sb", "In", "Sb", "Al", "Sb", "Al", "Sb", "Al", "P", "Al", "Sb", "Al", "Sb", "Al", "Sb", "Al", "Sb", "Al", "P", "Al", "Sb", "Al", "Sb", "Al", "Sb", "Al", "Sb", "Al", "Sb", "Al", "Sb", "Al", "Sb"], "positions_A": [[8.691, 12.312, 0.829], [0.013, 1.309, 3.222], [2.166, 2.864, 2.966], [2.17, 4.506, 0.896], [0.079, 11.921, 5.298], [0.014, 1.332, 7.358], [2.176, 2.923, 7.363], [2.199, 4.441, 5.159], [0.065, 6.203, 0.868], [0.02, 7.496, 3.156], [2.168, 8.886, 3.223], [2.155, 10.553, 1.081], [8.67, 5.941, 5.215], [0.018, 7.495, 7.39], [2.238, 8.966, 7.315], [2.191, 10.472, 5.246], [4.329, 12.146, 0.878], [4.333, 1.292, 3.137], [6.508, 2.805, 3.148], [6.513, 4.52, 1.093], [4.272, 11.976, 5.271], [4.332, 1.311, 7.398], [6.504, 2.85, 7.352], [6.468, 4.438, 5.237], [4.284, 6.181, 0.952], [4.323, 7.499, 3.224], [6.51, 8.841, 3.117], [6.524, 10.535, 0.996], [4.334, 6.013, 5.293], [4.315, 7.467, 7.391], [6.433, 8.907, 7.345], [6.497, 10.488, 5.214], [8.66, 11.987, 9.481], [0.015, 1.316, 11.62], [2.177, 2.896, 11.524], [2.184, 4.445, 9.466], [0.077, 11.904, 13.69], [0.018, 1.424, 15.668], [2.145, 3.088, 16.08], [2.195, 4.447, 13.708], [0.066, 5.927, 9.562], [0.02, 7.499, 11.63], [2.172, 8.909, 11.636], [2.193, 10.471, 9.497], [8.683, 5.94, 13.693], [-0.003, 7.557, 15.921], [2.248, 9.105, 15.883], [2.187, 10.447, 13.695], [4.33, 12.041, 9.562], [4.329, 1.302, 11.723], [6.503, 2.822, 11.584], [6.499, 4.435, 9.485], [4.271, 11.943, 13.846], [4.329, 1.37, 15.973], [6.51, 2.96, 15.848], [6.468, 4.468, 13.66], [4.282, 5.962, 9.514], [4.316, 7.488, 11.621], [6.502, 8.84, 11.587], [6.466, 10.459, 9.491], [4.322, 6.006, 13.695], [4.33, 7.501, 15.852], [6.413, 9.104, 15.97], [6.496, 10.466, 13.695], [0.005, 0.121, 17.965], [0.015, 1.873, 20.144], [2.326, 3.281, 20.343], [2.211, 4.814, 18.149], [8.674, 12.471, 22.199], [0.034, 1.843, 24.276], [2.2, 3.398, 24.282], [2.21, 4.763, 22.281], [-0.032, 6.235, 17.959], [0.026, 7.807, 20.112], [2.186, 9.364, 20.144], [2.311, 10.874, 18.002], [0.167, 6.156, 22.218], [0.027, 7.823, 24.356], [2.204, 9.409, 24.414], [2.198, 10.975, 22.252], [4.317, 0.319, 18.176], [4.301, 1.792, 20.155], [6.323, 3.178, 20.153], [6.462, 4.715, 17.978], [4.334, 0.326, 22.108], [4.309, 1.76, 24.386], [6.486, 3.273, 24.417], [6.481, 4.788, 22.259], [4.366, 6.324, 17.817], [4.316, 7.778, 20.074], [6.491, 9.318, 20.224], [6.356, 10.875, 18.094], [4.184, 6.179, 22.212], [4.311, 7.802, 24.327], [6.47, 9.37, 24.405], [6.474, 10.98, 22.283], [0.02, 0.213, 26.538], [0.013, 1.854, 28.788], [2.318, 3.268, 28.881], [2.192, 4.75, 26.608], [8.669, 12.471, 30.834], [0.023, 1.852, 32.898], [2.202, 3.407, 32.947], [2.209, 4.731, 30.869], [0.009, 6.284, 26.549], [0.025, 7.816, 28.706], [2.182, 9.37, 28.775], [2.293, 10.896, 26.618], [0.172, 6.111, 30.755], [0.039, 7.843, 32.79], [2.18, 9.404, 33.04], [2.209, 11.002, 30.883], [4.313, 0.359, 26.704], [4.303, 1.791, 28.695], [6.331, 3.157, 28.768], [6.481, 4.757, 26.619], [4.333, 0.374, 30.652], [4.299, 1.77, 32.908], [6.467, 3.264, 33.106], [6.48, 4.761, 30.902], [4.329, 6.321, 26.528], [4.314, 7.79, 28.734], [6.492, 9.333, 28.79], [6.385, 10.893, 26.62], [4.178, 6.157, 30.826], [4.296, 7.83, 32.88], [6.489, 9.331, 32.977], [6.458, 10.993, 30.872]]}, "run_times": ["r²SCAN+rVV10 relaxation of a strained layer in VASP, 2 runs (32 atoms): 1,428 to 1,944 s each on 16 vCPUs (AMD EPYC).", "r²SCAN and HSE06 levels of a strained layer in VASP, 2 runs (32 atoms): 931 to 2,447 s each on 16 vCPUs (AMD EPYC).", "r²SCAN levels of a strained layer, without and with spin–orbit coupling, in VASP, 2 runs (32 atoms): 581 to 1,147 s each on 16 vCPUs (AMD EPYC).", "r²SCAN relaxation of the superlattice in VASP (128 atoms): 3,992 s on 60 vCPUs (Intel Xeon)."]}